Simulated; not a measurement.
{"formula": "Ca2Pd6B", "space_group": "Fm-3m", "property": "optical response and colour of a metal", "method": {"name": "r²SCAN", "program": "dft", "known_error": "In our tests on 21 metals, its reflectance near 633 nm missed the measured one by 4 percentage points in the median, but by 19 to 28 in copper, TiN and AuAl₂, and in an earlier test by 38 in VN."}, "notes": ["The spectrum is that of independent particles, without local fields or spin–orbit coupling. The free electrons' damping isn't calculated, but taken as 0.1 eV. The transitions between bands are smeared by 0.1 eV, and their lifetimes, which would smooth peaks and dips, are left out.", "A reflectance is a flat surface's at normal incidence, and the colour is that of its mirror reflection in daylight. They and ε are means over polarisations. The film is free-standing and has that mean ε, and the sunlight is AM1.5G. The sphere is far smaller than the wavelength, and a value for a range is a mean over photon energy. The dip is the lowest clear local minimum from 390 to 750 nm, and its place is only rough.", "The lowest plasmon is taken as the first energy at which ε₁ rises through zero with an ε₂ under 2, or under 5 if that zero is sharp. The strongest peak of energy loss can lie far higher. Over 8 eV ε₁ often grazes zero, so the plasmon can be many eV wide, and another zero could have counted. Its energy hasn't been tested against measurement."], "values": {"unscreened_plasma_energy_of_free_electrons_eV": 4.05, "lowest_plasmon_eV": 10.88, "interband_onset_eV": null, "reflectance_percent": {"450 nm": 46, "550 nm": 52, "633 nm": 56, "650 nm": 57}, "permittivity_at_633_nm": {"ε1": -3.0, "ε2": 19}, "dip_in_reflectance": {"wavelength_nm": 460, "reflectance_percent": 45}, "interband_ε2": {"0.5 eV": 17, "0.75 eV": 4.7, "1 eV": 13, "1.25 eV": 31, "1.5 eV": 34, "2 eV": 18, "3 eV": 13, "5 eV": 5.6}, "plasmonic_quality_−ε1/ε2_at_633_nm": 0.16, "colour_CIELAB": {"L*": 77, "a*": 3, "b*": 5, "C*": 6}, "sunlight_absorbed_by_an_opaque_piece_percent": 45, "daylight_through_a_10_nm_film_percent": 28, "absorption_of_a_small_sphere_in_water_um2_per_um3": {"400 to 700 nm": 17, "700 to 1350 nm": 3.8}, "mean_interband_ε2_from_800_to_2500_nm": 19}, "structure": {"cell": {"a": 8.303}, "sites": [["Ca", "8c", 0.25, 0.25, 0.25], ["Pd", "24e", 0.2556, 0, 0], ["B", "4a", 0, 0, 0]], "relaxed_in": "r²SCAN", "starting_structure": "a calculated one from the Alexandria database"}, "ground_state": {"method": "r²SCAN", "program": "dft", "energy_above_hull_meV_per_atom": 0, "magnetic_order": "none"}, "notes_on_the_results": {"notes": ["The mean ε₁ first rises through zero at 0.80 eV, but with an ε₂ of 7.2 that is too damped to count as a plasmon. The lowest zero that is sharp, or has little loss, is the plasmon at 10.88 eV.", "Up to 8 eV, the mean ε₂ of the transitions between bands has a local peak of 34 at 1.5 eV. It is already over 1 at 0.3 eV, the lowest energy that is looked at, so no onset is given. A clear window, in which it stays under 1 just above the plasmon, is looked for only where the plasmon lies under 5 eV.", "Between 0.5 and 5 eV, a small sphere of it in water absorbs with its most prominent peak at 0.78 eV, where its cross-section for each volume is 11 μm² per μm³ and ε is −2.4 + 7.6i. By 5 eV that cross-section has risen further, to 75. The sphere's plasmon needs ε₁ near −3.5 and a small ε₂."]}, "run_times": {"this_property": ["r²SCAN single point with independent-particle optics (9 atoms, 432 k-points, 84 empty bands, k·p interpolation between the k-points): 3.8 min on 4 vCPUs (AMD EPYC)."]}}